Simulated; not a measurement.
{"formula": "AgCuS", "space_group": "Cmcm", "property": "phonon spectrum", "method": {"name": "harmonic phonons by finite displacements in r²SCAN", "program": "The DFT code for the forces and phonopy 4.13 for the interpolation, with our own scripts for the force constants and sums", "known_error": "In our tests of r²SCAN on insulators without moments, the highest optical frequency at Γ, without any longitudinal shift, was typically 1.3% from the measured one (91 crystals) and the entropy at 298 K 1.2% (62), with nine in ten within about 6 and 4%, but one soft polar mode was 30% too low."}, "notes": ["The force constants are from frozen waves at 6 distinct wavevectors, on a superlattice that is at least 7 Å across.", "The LO–TO splitting is from Born charges and ε∞ found by perturbation theory with r²SCAN.", "The optical frequencies at Γ are without the shift of the longitudinal modes.", "On a superlattice under 10 Å across the displacements may be off by 5% or more, since it has few of the long waves on which they rest.", "The sums over the modes are given whether or not the crystal survives to each temperature, and leave out anharmonicity and thermal expansion.", "An instability between the calculated wavevectors could be missed, as could a weak one to a uniform strain.", "The Debye temperature is that of a Debye spectrum with the same mean frequency, and can lie far from the usual one, which rests on the sound waves.", "The dispersion's lines are in the reciprocal axes of the conventional cell, and run from Γ up to the wave that doubles the primitive cell. A point with * is interpolated, which is least sure for the lowest branches, and can make a real mode imaginary. At ζ = 0 the longitudinal modes have their shift for that direction. On a superlattice under 10 Å across, a low mode with * can be off by half or more, as one was in our test of HfVGe.", "Wavevectors q are in the reciprocal axes of the conventional cell. After ≡ comes the shortest equivalent one.", "The remaining notes are on the crystal's structure and ground state.", "r²SCAN puts Cu's and Ag's filled d levels too high, so such a compound's gap is typically 0.6 to 1.1 eV too narrow, and can close."], "values": {"has_imaginary_modes": false, "highest_frequency_cm-1": 362, "optical_frequencies_at_gamma_cm-1": [34, 50, 53, 65, 66, 73, 91, 115, 155, 263, 265, 271, 271, 288, 303], "highest_longitudinal_frequency_at_gamma_cm-1": 311, "frequencies_at_zone_boundary_cm-1": {"q = (1, 0, 0) ≡ (0, 1, 0)": [20, 35, 47, 50, 52, 62, 65, 92, 104, 129, 148, 162, 232, 292, 298, 304, 347, 362], "q = (0, 0, 1/2)": [20, 20, 30, 30, 52, 52, 63, 63, 88, 88, 129, 129, 264, 264, 271, 271, 299, 299], "q = (1/2, 1/2, 0)": [21, 27, 35, 45, 60, 67, 69, 95, 95, 148, 160, 166, 240, 288, 303, 306, 336, 347], "q = (1/2, 1/2, 1/2)": [26, 26, 40, 40, 62, 62, 94, 94, 109, 109, 162, 162, 268, 268, 305, 305, 342, 342], "q = (1, 0, 1/2) ≡ (0, 1, 1/2)": [39, 39, 43, 43, 64, 64, 86, 86, 105, 105, 150, 150, 268, 268, 301, 301, 355, 355]}, "dispersion_cm-1": {"(ζ, 0, 0)": {"ζ = 0": [0, 0, 0, 34, 50, 53, 65, 70, 73, 91, 115, 155, 263, 271, 271, 280, 288, 303], "ζ = 1/4*": [31, 31, 33, 43, 46, 63, 76, 93, 109, 114, 120, 153, 258, 280, 288, 297, 297, 310], "ζ = 1/2*": [25, 34, 41, 45, 55, 81, 87, 94, 97, 148, 156, 161, 239, 289, 305, 307, 332, 343], "ζ = 3/4*": [21, 43, 44, 47, 55, 89, 89, 94, 99, 137, 154, 163, 232, 289, 302, 304, 348, 360], "ζ = 1": [20, 35, 47, 50, 52, 62, 65, 92, 104, 129, 148, 162, 232, 292, 298, 304, 347, 362]}, "(0, ζ, 0)": {"ζ = 0": [0, 0, 0, 34, 50, 53, 66, 67, 73, 91, 115, 158, 263, 265, 271, 271, 303, 310], "ζ = 1/4*": [15, 15, 35, 37, 50, 55, 66, 75, 90, 92, 113, 159, 265, 268, 271, 286, 301, 316], "ζ = 1/2*": [26, 28, 34, 49, 51, 59, 65, 93, 101, 109, 118, 160, 252, 281, 284, 297, 316, 333], "ζ = 3/4*": [25, 33, 42, 50, 51, 62, 65, 93, 105, 122, 139, 162, 238, 293, 293, 298, 339, 353], "ζ = 1": [20, 35, 47, 50, 52, 62, 65, 92, 104, 129, 148, 162, 232, 292, 298, 304, 347, 362]}, "(0, 0, ζ)": {"ζ = 0": [0, 0, 0, 38, 50, 53, 65, 66, 73, 91, 115, 155, 263, 265, 271, 271, 288, 311], "ζ = 1/8*": [5, 8, 14, 37, 47, 56, 64, 66, 75, 91, 116, 153, 263, 265, 271, 271, 289, 310], "ζ = 1/4*": [11, 16, 25, 37, 42, 59, 62, 65, 79, 91, 118, 146, 263, 264, 271, 271, 291, 308], "ζ = 3/8*": [16, 23, 25, 36, 44, 58, 61, 64, 84, 90, 122, 138, 264, 264, 271, 271, 295, 304], "ζ = 1/2": [20, 20, 30, 30, 52, 52, 63, 63, 88, 88, 129, 129, 264, 264, 271, 271, 299, 299]}}, "density_of_states": {"bin_width_cm-1": 20, "percent_of_modes": [0, 13, 13, 9, 12, 6, 4, 7, 2, 0, 0, 1, 3, 6, 9, 7, 4, 4, 0]}, "mean_frequency_cm-1": 153, "mean_frequency_by_element_cm-1": {"Ag": 75, "Cu": 120, "S": 263}, "debye_temperature_of_the_mean_frequency_K": 293, "widest_gap_cm-1": 66, "branch_groups": [{"branches": 12, "range_cm-1": [0, 166], "kinetic_energy_percent": {"Ag": 46, "Cu": 45}}, {"branches": 6, "range_cm-1": [232, 362], "kinetic_energy_percent": {"S": 83}}], "zero_point_energy_meV_per_atom": 28.4, "vibrational_free_energy_meV_per_atom": {"50 K": 27, "100 K": 19, "200 K": -7, "298 K": -45, "600 K": -203, "1000 K": -471}, "vibrational_entropy_J_per_K_mol_atoms": {"50 K": 8.9, "100 K": 18.6, "200 K": 32.1, "298 K": 41.1, "600 K": 58.0, "1000 K": 70.6}, "isochoric_heat_capacity_J_per_K_mol_atoms": {"50 K": 11.0, "100 K": 16.8, "200 K": 21.8, "298 K": 23.4, "600 K": 24.5, "1000 K": 24.8}, "isochoric_specific_heat_at_298_K_J_per_g_K": 0.345, "mean_on_site_force_constant_N_per_m": {"Ag": 67, "Cu": 72, "S": 145}, "rms_displacement_along_one_axis_at_298_K_Å": {"Ag": 0.195, "Cu": 0.145, "S": 0.128}, "rms_displacement_along_one_axis_at_0_K_Å": {"Ag": 0.058, "Cu": 0.054, "S": 0.054}, "rms_displacement_by_axis_at_298_K_Å": {"Ag": {"a": 0.2, "b": 0.24, "c": 0.13}, "Cu": {"a": 0.133, "b": 0.154, "c": 0.147}, "S": {"a": 0.127, "b": 0.125, "c": 0.134}}}, "structure": {"cell": {"a": 3.93, "b": 6.766, "c": 8.273}, "sites": [["Ag", "4a", 0, 0, 0], ["Cu", "4c", 0, 0.4709, 0.25], ["S", "4c", 0, 0.8071, 0.25]], "relaxed_in": "r²SCAN", "starting_structure": "a measured one from the Crystallography Open Database"}, "ground_state": {"method": "r²SCAN", "program": "dft", "energy_above_hull_meV_per_atom": 17, "magnetic_order": "none"}, "notes_on_the_results": {"notes": ["The zone's boundary is listed only where a wave doubles the cell. The softest mode there has 94% of its kinetic energy on Ag, and moves the atoms mostly along b. Ag moves furthest."]}, "run_times": {"this_property": ["r²SCAN single point (6 atoms, 512 k-points): 10 s on 4 vCPUs (AMD EPYC).", "r²SCAN single point, 30 runs: from 11 s (6 atoms, 512 k-points) to 26 s (12 atoms, 256 k-points) on 16 vCPUs (AMD EPYC), summing to 10 min.", "r²SCAN DFPT permittivity and Born charges with their ground state (6 atoms, 384 k-points, further k-points of its own for the field's response): 44 s on 16 vCPUs (AMD EPYC).", "phonopy, phonon spectrum and thermal properties from given force constants (6 atoms): 2 s on 4 vCPUs (Intel Xeon).", "phonopy, phonon density of states from given force constants (6 atoms): 1 s on 4 vCPUs (Intel Xeon).", "phonopy, phonon dispersion from given force constants (6 atoms): 1 s on 4 vCPUs (Intel Xeon).", "Together these used 2.9 vCPU-hours."]}}